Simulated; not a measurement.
{"title": "Selective deposition: Hf(NMe₂)₄ [tetrakis(dimethylamido)hafnium] on a layer of the inhibitor hexyne [3-hexyne] on a disordered RuO₂ layer on Ru(0001), with 3.8 OH per nm² (a model of ruthenium's native oxide)", "layer": {"each_molecule_binds_by": "hexyne → C₆H₁₀*", "molecules_in_the_full_cell": 1, "molecules_per_nm2": 0.6, "note": "The layer is taken as given here, whether or not it would form and last at a process's temperature."}, "notation": "A star marks what is bound to the surface, and an inhibitor's group is written as its formula in square brackets.", "series": [{"series": "Selective deposition: Hf(NMe₂)₄ [tetrakis(dimethylamido)hafnium] on a layer of hexyne [3-hexyne] on each surface", "what_changes": "the surface"}, {"series": "Selective deposition: each precursor on a layer of hexyne [3-hexyne] on a disordered RuO₂ layer on Ru(0001), with 3.8 OH per nm² (a model of ruthenium's native oxide)", "what_changes": "the precursor"}, {"series": "Selective deposition: Hf(NMe₂)₄ [tetrakis(dimethylamido)hafnium] on a layer of each inhibitor on a disordered RuO₂ layer on Ru(0001), with 3.8 OH per nm² (a model of ruthenium's native oxide)", "what_changes": "the inhibitor"}], "method": {"slab": "The slab has 3 atomic layers of the metal, of which the lowest is held at the bulk's places, under 16 formula units of RuO₂ that a learned potential cooled from 1400 K. r²SCAN+rVV10 chose the places of three split water molecules, and then relaxed shaken forms and the potential's annealed ones, until 60 further shakes gained under 0.02 eV. Learned potentials proposed the layer's packing. For this record DFT relaxed all but the 25 held atoms of the slab's 148 (Ru₉₁C₆H₁₆O₃₅), in a periodic cell of 13.49 by 13.49 Å at 120° (1.57 nm²) that is 27.5 Å high.", "dft": "Plane-wave PAW DFT, with a cutoff of 540 eV (around which the plane waves fade out), the single k-point (0.25, 0.25), Gaussian smearing of 0.2 eV and a dipole correction. Each gas is one molecule in a box, at the same cutoff. Structures were converged on r²SCAN+rVV10's own forces, to 0.05 eV/Å, or at worst 0.1, unless a doubt says otherwise, by our optimiser, in which a learned potential only chooses the next point. Each energy is then a single point with a search for lower electronic states, magnetic ones included. The values in optB88-vdW and rev-vdW-DF2 are such single points on r²SCAN+rVV10's structures, and not those methods' own minima or saddles.", "search": "The structures were proposed by the potential PET-MAD (PET-MAD-S 1.6, learned from r²SCAN without spin), with D3(BJ) added. For binding, the whole precursor was dropped on the layer from up to 28 starts, and the lowest were briefly annealed with the layer. A reaction's own start counts as bound too, unless the potential's way in to it has a hump that would hinder it. A lower start behind such a hump is noted, or listed as a reaction if it binds by over 1.8 eV. Each search's energies count from the lowest, in DFT, of a few forms of the layer alone, among them any lower one that it had itself made. These reactions were searched, unless a note says otherwise: the sort that is fastest on the clean face and up to two others, at the roomiest places that the layer leaves, and the likeliest of a few sorts of attack on the inhibitor. For each, the precursor was lowered into the layer from up to 28 starts, held with its bonds half made, and annealed. The lowest structures were climbed to saddles, or scanned along those bonds. Where the top was low, the precursor was also drawn back out by stages, to look for a higher point on its way in. DFT then converged the best path's top and its products, but didn't follow the path between them. A saddle has a negative curvature in DFT along the reacting bonds, and may have soft unstable motions besides. Where none was reached, the top is a structure that springs held, without the springs' energy, which can lie above or below the true saddle. Where the way in has a top too, the values are for the one whose free energy at 500 K is estimated to be higher, and each rate takes whichever is higher by its own method and temperature. A second learned potential also annealed some of the best structures, and its structure is used where DFT found that clearly lower. A lower pose or path, or another reaction altogether, may exist.", "warnings": "The optimiser's points go through the program's interface for dynamics, which can warn of a trajectory's energy whenever the search jumps to an unrelated structure. A real change of electronic state at a given structure shows against its single point, and is then listed as a doubt.", "states": "All of these are r²SCAN+rVV10's, unless a key names another method. An atom's number is its place in the cell, and a bonded neighbour is any atom within about 1.3 times the sum of the covalent radii, which at a saddle can be a mere contact. Energies count from the surface before the step, with any arriving gas far away. Atoms' moments are Hirshfeld's. The dipole is the whole cell's, and is positive where its positive end is on top. The room above a site is the mean distance to the inhibitors' nearest heavy atom from points 1.5, 3 and 4.5 Å above it, each counted up to 6 Å. Positions are those of the precursor and the atoms that hold it, with the vacuum along +z.", "rates": "Rates are by transition-state theory, from each named method's energies on r²SCAN+rVV10's structures, with a value for each temperature. The spread is the range of the methods' logarithms. rev-vdW-DF2 and optB88-vdW are close kin, so their agreement shows little. Gases are ideal, with their translation, rigid rotation, symmetry number and spin. Estimated vibrations come from a rule of ours, which turns a gas's rigid motions into soft vibrations and is fitted to calculated ones, so their prefactors are only typical ones. On 919 calculated states, most of them outside that fit, it misses the free energy's thermal part by 12% on average (about 13-fold in a rate at 280 °C), and by far more with bulky ligands, so it's shifted to match a like calculated state where there is one. For a bulky precursor that is bonded or reacting on an insulator's layer, that shift instead comes from fits of ours to how tightly its structure is held, made on about 4,000 calculated states. With each face left out in turn, they miss those states' thermal part by 5% on average (about threefold in a rate at 250 °C). They're less sure in the most crowded states, and at a top that is no saddle. On a conductor's layer the same fits are used, and are less sure, since they were made on insulators. They're corrected there by half of their mean miss on the clean face, for that precursor or else for others. Every site is taken to cover 0.2 nm², to match the calculated one, to ignore its neighbours and to trap each molecule that strikes it while it's empty. Desorption follows from that by detailed balance. “At once” marks a constant over kT/h, about 10¹³ s⁻¹, where this theory fails and no spread is given. A reaction's rate is how fast an unreacted site is converted for good, if that were its only reaction. A product can fall back until its by-product leaves, or until a further step uses it up, which is assumed to take a second. Only the time that a site spends unreacted is counted, so a rate can exceed that step's. The rate includes the wait for a molecule, so it can't exceed the collisions, and methods that all reach that limit may still differ on the barrier. Tunnelling, other conformers and a weakly bound molecule's free gliding are left out, so the spread isn't the whole error. These are single steps on an ideal face, and not rates of growth."}, "known_errors": ["This method's transition states missed our check against measurements: r²SCAN+rVV10 put 18 of 19, mostly of small molecules on silicon and metals, lower against the gas than experiments do, and was off by 0.38 eV on average (76% of their mean size, or 3.7 decades in a rate at 250 °C), and rev-vdW-DF2 by 0.30 eV (59%). A second check judged r²SCAN+rVV10's mean errors by pass marks that we fixed beforehand. Its measurements are mostly of small molecules, and its desorptions mostly of weakly bound ones, near 200 K. The 55 free-energy barriers to desorption from metals were 22% off, mostly too high, which passes, but is no better than guessing one value for all (rev-vdW-DF2 was 30% off, mostly too low, and misses). Without Au and Ag r²SCAN+rVV10's error is 32%, which would miss. The 31 on bare oxides and graphite were 18% off, which passes (rev-vdW-DF2 was 29% off, and misses). The 20 prefactors of desorption were 1.5 decades off, mostly too high, which only just passes, but is no better than guessing one value for all. The 16 free-energy barriers to a first reaction on metals were 26% off, mostly too low, which misses (rev-vdW-DF2 was 26% off, mostly too low, and misses). The 14 free-energy barriers to a layer's decomposition on metals were 51% off, mostly too high, which misses, and is no better than guessing one value for all (rev-vdW-DF2 was 50% off, and misses). The worst was four times too high, in a perfect layer that left its fragments no free site, and 3 more layers gave no value. The 10 chances that a precursor reacts at a collision were 4.2 decades off, too high in 8, which misses, and is no better than guessing one value for all (rev-vdW-DF2 was 4.0 decades off, too high in 8, and misses). About half of those references are our estimates from the dose that saturates a face, whereas the calculation is for its best site. The 12 chances that H₂ or CH₄ reacts at a collision with a metal were 1.6 decades off, too high in 12, which passes (rev-vdW-DF2 was 1.0 decades off, too high in 10, and passes). The 43 full layers' densities were 27% off, which misses. On metals the outcome was right for 42 of 43 molecules that react on heating, and 18 of 27 that leave whole, which misses. Another 5 of its slowest cases hadn't ended. No rate was checked for a precursor of Mo, Ru or Hf, on a native oxide, or for any precursor on a layer.", "The layer is one packing in a small periodic cell, on an ideal slab, and a missing molecule repeats in every cell. A real layer has a range of gaps, and boundaries and dirt, and can spread aside to make room. A co-reactant can also change it, as by hydrolysing a silane's remaining ligands. So these numbers don't say whether a real film grows. No barrier in a layer has been checked against a measurement.", "Forty cases on layers were searched again, from another seed and with twice the effort. In r²SCAN+rVV10, 76 bound states moved by 0.06 eV on average (5% of the binding), and three were lower by 0.2 to 0.9 eV. 126 reactions' tops moved by 0.15 eV (13% of their mean distance from the gas's level): 12 were lower by 0.2 to 1.3 eV, and 14 higher by 0.2 to 1.0. So the fastest rate at 250 °C moved over a hundredfold on 17 of 75 faces. Both searches share their potentials and their rules for sites, and can miss the same path.", "Outside the rates, energies are electronic ones, extrapolated to no smearing, with no zero-point, thermal or entropy terms and no spin–orbit coupling. They hold for this slab and coverage, and the slab's size wasn't varied for this case.", "These are calculated steps on ideal slabs, and no forecast of whether or where a film grows, even where the methods agree. A rule that we built on such steps called 22 of 50 published cases of selective deposition rightly (44%), where always saying “no selectivity” gets 25."], "on_the_full_layer": {"the_layer_alone": {"room_above_the_roomiest_site_Å": 6.0, "moments_muB": {"cell": -2.0}, "work_function_eV": 4.62, "cell's_moment_by_method_muB": {"r²SCAN+rVV10": 2.0, "rev-vdW-DF2": 0.0, "optB88-vdW": 0.0}, "dipole_e_Å": 0.56}, "binding": {"value": {"quantity": "adsorption energy of the whole precursor, which is negative where it binds", "eV": {"r²SCAN+rVV10": -3.25, "optB88-vdW": -3.02, "rev-vdW-DF2": -2.6}, "agreement": "The slab's 3 methods with dispersion agree on the sign, and span 0.65 eV, or 20% of r²SCAN+rVV10's value."}, "held_by": "bonding of its Hf to the face's O and bonding of its N to the face's Ru", "shortest_distances_Å": {"its Hf to the face's O": 2.2, "its N to the face's Ru": 2.09}, "height_of_its_Hf_above_the_undisturbed_layer's_highest_heavy_atom_Å": -1.0, "bader_charge_of_the_bound_molecule_e": 0.69, "notes": ["In optB88-vdW the atoms' moments differ much from r²SCAN+rVV10's in the bound precursor and the layer alone.", "In rev-vdW-DF2 the atoms' moments differ much from r²SCAN+rVV10's in the bound precursor and the layer alone."]}, "reactions": [{"sort": "exchange of its NMe₂ with the face's O–H", "equation": "O–H* + Hf(NMe₂)₄ → O–Hf(NMe₂)₃* + HNMe₂"}], "not_searched": ["No further reaction was searched, since in the learned potential the precursor reacts freely with the face itself."], "rates": {"celsius": [150, 250, 350], "gas_pressure_Pa": 10, "log10_collisions_with_a_site_per_second": [4.1, 4.1, 4.0], "the_whole_molecule": {"vibrations": "estimated", "entropy_of_adsorption_J_per_mol_K_at_250_C_and_1_bar": -280, "desorption": {"log10_prefactor_per_second_at_250_C": 22.5, "arrhenius_activation_energy_eV_at_250_C": {"r²SCAN+rVV10": 3.15, "rev-vdW-DF2": 2.5, "optB88-vdW": 2.92}, "log10_rate_constant_per_second": {"r²SCAN+rVV10": [-15.1, -7.9, -3.0], "rev-vdW-DF2": [-7.3, -1.6, 2.3], "optB88-vdW": [-12.4, -5.7, -1.2], "spread": [7.8, 6.3, 5.3]}}, "log10_share_of_sites_taken_if_it_did_not_react": {"r²SCAN+rVV10": [0.0, 0.0, 0.0], "rev-vdW-DF2": [0.0, 0.0, 0.0], "optB88-vdW": [0.0, 0.0, 0.0], "spread": [0.0, 0.0, 0.0]}}, "reactions": [{"equation": "O–H* + Hf(NMe₂)₄ → O–Hf(NMe₂)₃* + HNMe₂"}]}}, "notes_on_the_results": {"doubts": ["This is one patch of 1.6 nm², whose sites differ from each other and from other patches', and it has many forms of much the same energy. Its thickness and oxygen content were set, and not calculated. In r²SCAN+rVV10 some of its Ru have weak moments, which weren't checked against a measurement."]}, "run_times": ["annealing of the layer with the learned potential PET-MAD and D3(BJ) (148 atoms): 382 s on 16 vCPUs (Intel Xeon).", "search for the precursor's poses on the layer with the learned potential PET-MAD and D3(BJ) (185 atoms): 1,205 s on 16 vCPUs (Intel Xeon).", "search for the precursor's reaction in the layer with the learned potential PET-MAD and D3(BJ) (185 atoms): 2,514 s on 16 vCPUs (Intel Xeon).", "r²SCAN+rVV10 relaxation of a molecule in the DFT code, with the learned potential PET-MAD choosing the steps (37 atoms): 101 s on 16 vCPUs (AMD EPYC).", "r²SCAN+rVV10 single point of a molecule in the DFT code, with a search for lower electronic states (37 atoms): 54 s on 16 vCPUs (AMD EPYC).", "a run of the DFT code that needed more memory, 5 runs (185 atoms): 1,755 to 8,736 s each on 16 vCPUs (AMD EPYC, Intel Xeon).", "r²SCAN+rVV10 relaxation, with the learned potential PET-MAD choosing the steps, 3 runs (185 atoms): 1,396 to 1,784 s each on 32 vCPUs (AMD EPYC, Intel Xeon).", "anneals by molecular dynamics, and relaxations with a learned potential, and not DFT, 2 runs (185 atoms): 99 to 182 s each on one shared H100.", "r²SCAN+rVV10 single point, with a search for lower electronic states, 5 runs (148 to 185 atoms): 1,804 to 3,806 s each on 16 vCPUs (AMD EPYC, Intel Xeon).", "r²SCAN+rVV10 relaxation, with the learned potential PET-MAD choosing the steps, 3 runs (148 to 175 atoms): 1,293 to 4,110 s each on 16 vCPUs (AMD EPYC, Intel Xeon).", "r²SCAN+rVV10 search for a saddle in the DFT code, with the learned potential PET-MAD choosing the steps, 2 runs (185 atoms): 2,312 to 4,001 s each on 32 vCPUs (Intel Xeon).", "r²SCAN+rVV10 relaxation of a molecule in the DFT code, with the learned potential PET-MAD choosing the steps (10 atoms): 20 s on 8 vCPUs (AMD EPYC).", "r²SCAN+rVV10 single point of a molecule in the DFT code, with a search for lower electronic states (10 atoms): 21 s on 8 vCPUs (AMD EPYC).", "rev-vdW-DF2 single point, with a search for lower electronic states, 5 runs (148 to 185 atoms): 576 to 845 s each on 16 vCPUs (AMD EPYC, Intel Xeon).", "optB88-vdW single point, with a search for lower electronic states, 5 runs (148 to 185 atoms): 827 to 1,394 s each on 16 vCPUs (AMD EPYC, Intel Xeon).", "rev-vdW-DF2 single point of a molecule in the DFT code, with a search for lower electronic states (37 atoms): 31 s on 16 vCPUs (AMD EPYC).", "optB88-vdW single point of a molecule in the DFT code, with a search for lower electronic states (37 atoms): 23 s on 16 vCPUs (AMD EPYC).", "rev-vdW-DF2 single point of a molecule in the DFT code, with a search for lower electronic states (10 atoms): 14 s on 8 vCPUs (AMD EPYC).", "optB88-vdW single point of a molecule in the DFT code, with a search for lower electronic states (10 atoms): 15 s on 8 vCPUs (AMD EPYC)."]}